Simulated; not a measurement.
{"formula": "AgSnO(PO4)", "space_group": "C2/c", "property": "point defect", "of": {"defect": "Ag vacancy"}, "method": {"name": "HSE06 supercell at one k-point, with the atoms held where r²SCAN left them after a search in PBEsol, and corrected for its size", "program": "VASP 6.6.1, with our DFT code for the band gap and the permittivities, and pydefect 0.10.1 for the correction", "known_error": "This sort of defect wasn't checked systematically, but donors' levels deeper than 0.1 eV were 0.3 eV from measured ones on average, and anion vacancies' 0.5 eV; it binds localised holes less deeply than our study in r²SCAN, by up to 2 eV in the widest gaps."}, "notes": ["Charges from +1 to −1 were calculated, in a supercell of 80 atoms whose images lie 10.3 Å apart. There, at one mean-value k-point, away from Γ, VASP relaxed six defect structures with PBEsol, and then, with r²SCAN, the best at each charge that the defect held. A relaxation stops, often at its first step in the second functional, once it is predicted to gain under 4 meV more in the first or 8 meV in the second, and that gain is counted. One that runs out of steps may have up to 50 meV left. The size correction (after Kumagai and Oba) uses a static permittivity of 8.1 to 11.5 by axis.", "The remaining notes are on the crystal's structure and ground state.", "r²SCAN puts Cu's and Ag's filled d levels too high, so such a compound's gap is typically 0.8 to 1.5 eV too narrow, and can close."], "caution": "Some of these results are doubtful; see the notes after them.", "values": {"host_band_gap_eV": 3.19, "stable_charges": [0, -1], "further_charges_may_be_stable": true, "transition_levels": [{"charges": "0/-1", "above_valence_band_eV": null, "below_conduction_band_eV": null}]}, "structure": {"cell": {"a": 6.944, "b": 8.795, "c": 7.253, "beta": 116.1}, "sites": [["Ag", "4e", 0, 0.3363, 0.25], ["Sn", "4a", 0, 0, 0], ["P", "4e", 0, 0.6818, 0.25], ["O", "4e", 0, 0.0827, 0.25], ["O", "8f", 0.0905, 0.2173, 0.6317], ["O", "8f", 0.1779, 0.4233, 0.9006]], "relaxed_in": "r²SCAN", "starting_structure": "a calculated one from the Alexandria database"}, "ground_state": {"method": "r²SCAN", "program": "our DFT code", "energy_above_hull_meV_per_atom": 30, "magnetic_order": "none"}, "notes_on_the_results": {"notes": ["VASP then ran HSE06 on two of the defect's structures and on the perfect cell, with the atoms held. Those are the states that were stable in r²SCAN or might become so, and the hybrid hasn't tested any other charge. The valence-band top is the perfect cell's highest level, moved by r²SCAN's step from its k-point to the true top, and the gap of 3.2 eV is HSE06's by our DFT code. These values leave out spin–orbit coupling, which narrows the ground state's gap by 0.06 eV.", "As the Fermi level rises through the gap, the defect's charge goes from 0 to −1. (0/−1) isn't settled: at a charge of 0, the study in r²SCAN, with self-interaction taken out, traps its hole, and the hybrid binds it less than that study does, and by under 0.6 eV if at all, on a structure from that study. It isn't known whether the defect can turn positive.", "Counting from the valence-band top, the study from r²SCAN's energies, in the same gap, has (0/−1) at 1.28 eV. That study's energy at a charge of 0 isn't plain r²SCAN's, whose self-interaction tends to spread a carrier. The trapped hole's energy is taken from its orbital, as calculated in the same structure without that carrier.", "At a charge of −1, its 5 nearest O (at first 2.23 to 2.63 Å away) move by under 0.05 Å on average.", "With self-interaction taken out, the study in r²SCAN traps a hole 1.28 eV from the valence-band top, at a charge of 0. Methods can differ by half an eV or more on such a carrier, even on one structure.", "These further numbers aren't settled. A state at a charge of 0 isn't counted, since a carrier is bound less than in r²SCAN with its self-interaction taken out. If it is counted, then by HSE06's own states, at 0 and −1, (0/−1) lies 0.43 eV above the valence-band top.", "No starting structure put a second hole into the first one's distortion, so a state with two may lie lower than any here, which would deepen its level or add one.", "HSE06 often makes so wide a gap too narrow, by a few tenths of an eV or, in the widest, by over 2 eV, so levels may lie further from one edge or both than is given, and one just inside the true gap may be missed."]}, "run_times": {"this_property": ["Our DFT code, r²SCAN single point (16 atoms, 48 k-points): 16 s on 4 vCPUs (Intel Xeon).", "Our DFT code, HSE06 single point with band energies (16 atoms, 48 k-points, bands at 2 k-points): 29 s on 16 vCPUs (AMD EPYC).", "Our DFT code, r²SCAN single point with band energies (16 atoms, 100 k-points, bands at 4 k-points): 20 s on 4 vCPUs (Intel Xeon).", "Our DFT code, r²SCAN DFPT Γ-point phonons, permittivity and Born charges with their ground state (16 atoms, 84 k-points, further k-points of its own for the field's response): 1.9 min on 16 vCPUs (Intel Xeon).", "pydefect, finite-size charge corrections, 12 runs: 2 to 3 s each on 4 vCPUs, summing to 29 s.", "Its runs, timed or not, include those on the perfect crystal, and the semilocal search for the defect's structures."]}}